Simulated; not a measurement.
{"fragment": "C", "formula": "C", "covered_by": "AlCl*, 6 in the cell, or 6.6 a nm²", "face": "CoAl(110)", "about": "Part of a network of reactions for the thermal atomic layer deposition of CoAl on itself. The slab was cut from the crystal at rev-vdW-DF2's lattice (a = 2.839 Å), and is 6.2 Å thick, with its lowest 50% of atoms held and Al and Co outermost. It's the face that NiAl and RhAl have lowest in rev-vdW-DF2, and its surface energy is 5% above that of CoAl's own lowest, (210), at the middle of the film's range of chemical potentials. In rev-vdW-DF2's tests of this slab with Cl, CO and an adatom, a finer k-mesh than the energies' moved an energy of adsorption by up to 0.02 eV (0.8%), a wider cell (where the site was the same) by 0.006 eV (0.3%), and more held layers by 0.04 eV (1.9%), where the percentages are of those energies' mean size. The clean slab has no moment in rev-vdW-DF2, but r²SCAN+rVV10 has a magnetic state that is 41 meV an atom lower, which isn't used.", "method": "Plane-wave PAW DFT in our DFT code. rev-vdW-DF2 made the structures and vibrations, from starts that learned potentials proposed, and r²SCAN+rVV10, optB88-vdW and RPBE are single points on those structures. optB88-vdW is close kin to rev-vdW-DF2, so their agreement shows little. RPBE has no dispersion, so it binds large fragments too weakly, to the slab and to each other. A star marks what is adsorbed. Energies are electronic, with no zero-point energy unless they say so. PET-MAD ran with D3 dispersion. The slab is Al32Co32, with its lowest 32 atoms held, in a cell of 0.91 nm² by 22.5 Å, with a dipole correction. Its k-mesh is 2×2 shifted for structures and 3×3 shifted for energies, which are extrapolated from a Gaussian smearing of 0.2 eV. Each energy had a search for lower electronic states. rev-vdW-DF2's also tested for a magnet, and the other methods have spin only where it found one. In a bond or a structure the slab's atoms are marked (s) and the layer's (l), and z is from the slab's highest atom under the layer alone. Atoms count as bonded within 1.22 times the sum of their covalent radii plus 0.1 Å, and hollows of different stacking aren't told apart. Wavenumbers are with the slab held still, so by the reduced mass the stretch of a bond to one of its atoms is too low, by up to about half where that atom is much the lighter. The layer is held still too, so the stretch of a heavy atom's bond to one of its light atoms can be several times too low. The layer's copies are spectators, and whatever the equation names is added to them. Every structure has that same count, which stay whole on the slab but are arranged anew, and its energy is taken against the layer alone, as its own search arranged it, which needn't be the lowest way. What is added can squeeze the spectators into the rest of a small cell, which can cost more than on a wide face at this coverage. Only a metal atom that is added, bare or in a complex, may bond to spectators, and not if one of its ligands is their like. Any other bond to one counts as another species, and so as another step. Whether such a layer would form, or last at a process's temperature, isn't tested here.", "the_layer_alone_in_rev-vdW-DF2": {"copies_by_their_bonds": {"Al to 2 Al and 2 Co": 6}, "contacts_of_bonding_length_between_copies": {"Al–Cl": 6, "Al–Al": 4}}, "known_errors": ["Against 9 binding energies of H, O and small molecules on Ru, Rh and Ir, derived from measurements, the mean absolute error was 0.33 eV (29% of the mean size) in rev-vdW-DF2, 0.49 (43%) in r²SCAN+rVV10, 0.33 (29%) in optB88-vdW and 0.29 (25%) in RPBE. In rev-vdW-DF2, all of them were too strong. RPBE's error is mostly that of NH₃ and two alkanes, which it binds too weakly or not at all. In rev-vdW-DF2, 7 differences between them of over 0.2 eV (0.61 on average) were 25% off, and 100% had the right sign. So rev-vdW-DF2 missed our pass mark (0.2 eV and 25%, with differences under 50% off and 85% right in sign). Trends between faces are barely tested. No measured case had a halogen, a precursor or a large ligand, or was on Mo or a compound.", "That check is of clean faces. Among spectators only two values were checked, water's binding among O on Ru and CO's barrier to burning among O on Rh (with 0.44 of a layer, against the measured 0.5), and the mean absolute error was 0.18 eV (20% of the mean size) in rev-vdW-DF2, 0.33 (37%) in r²SCAN+rVV10, 0.18 (21%) in optB88-vdW and 0.27 (30%) in RPBE. These are too few for a pass.", "A lower arrangement may exist. A fragment that is no step's reactant has seldom had such a start.", "Of 161 random states and tops on covered faces, a search twice as long from another seed found one lower by over 0.1 eV for 29 (18%), by 1.12 eV at most, and only a higher one for 25. It found one for 1 of the 2 that had none.", "In 14 random cases with no spin in the narrower cells, VASP's r²SCAN+rVV10 gave the saddles' heights over their two ends within 0.008 eV of this program's on average (1.0% of their mean size), and 0.04 eV at worst."], "search": "The learned potential PET-MAD relaxed 72 starts, and then 32 changes to the lowest. One more had DFT's state on the clean face, held while the spectators settled. Some were set aside, as it bonded to a spectator (28 starts); a spectator broke up (12 starts); a spectator rose out of contact with the slab (2 starts). Another learned potential relaxed the lowest again. DFT relaxed 2 of the proposed structures.", "reaction": "CH4(g) → C* + 2 H2(g)", "its_energy_eV": {"covered": {"rev-vdW-DF2": 1.76, "r²SCAN+rVV10": 1.81, "optB88-vdW": 1.8, "RPBE": 2.25, "range": "0.49 eV, 26% of their mean size (0.05 eV without RPBE)", "signs": "agree"}, "clean": {"rev-vdW-DF2": 1.47, "r²SCAN+rVV10": 1.5, "optB88-vdW": 1.51, "RPBE": 1.95}}, "rise_from_the_clean_face_eV": {"rev-vdW-DF2": 0.28, "r²SCAN+rVV10": 0.31, "optB88-vdW": 0.29, "RPBE": 0.3, "range": "0.03 eV, 10% of their mean size (0.03 eV without RPBE)", "signs": "agree"}, "in_rev-vdW-DF2": {"bonded": "C to 3 Al and 2 Co", "bonded_on_the_clean_face": "C to 3 Al and 2 Co", "bonds_to_the_slab_Å": {"C1–Co(s)": [1.73, 1.74], "C1–Al(s)": [2.05, 2.05, 2.48]}, "bader_charge_e": -1.59, "work_function_eV": {"the_layer_alone": 4.66, "with_it": 4.59}, "wavenumbers_cm-1": "395 590 871", "to_the_nearest_spectators_Å": ["C1–Al(l) 3.30", "C1–Cl(l) 4.26", "C1–Al(l) 4.50"], "structure_Å": "C1 0.00 0.00 0.38; Al(s) 0.00 0.01 -2.10; Al(s) -1.63 1.16 -0.09; Al(s) 1.64 -1.14 -0.09; Co(s) 0.96 1.35 -0.13; Co(s) -0.97 -1.37 -0.11; Al(l) -1.72 -2.43 1.81; Cl(l) -0.06 -3.12 3.28; Al(l) 3.45 -2.47 1.87"}, "run_times": ["a search for a fragment's layers with the learned potential PET-MAD (84 atoms): 1,362 s on 16 vCPUs (AMD EPYC).", "anneals by molecular dynamics, and relaxations with a learned potential, and not DFT (76 atoms): 79 s on one shared H100.", "relaxations with a learned potential, and not DFT, 2 runs (76 to 77 atoms): 1 s each on one shared H100.", "rev-vdW-DF2 relaxation of a slab in our DFT code, 7 runs (76 to 77 atoms): 34 to 66 s each on 16 vCPUs (AMD EPYC, Intel Xeon).", "rev-vdW-DF2 single point on a slab in our DFT code, with a search for lower electronic states, 3 runs (76 to 77 atoms): 43 to 396 s each on 16 vCPUs (AMD EPYC, Intel Xeon).", "a search for a fragment's poses with the learned potential PET-MAD (65 atoms): 69 s on 16 vCPUs (AMD EPYC).", "a search for a fragment's poses among spectators with the learned potential PET-MAD (77 atoms): 330 s on 16 vCPUs (AMD EPYC).", "a search for spectators' places around a held fragment with the learned potential PET-MAD (77 atoms): 120 s on 16 vCPUs (AMD EPYC).", "r²SCAN+rVV10 single point on a slab in our DFT code, with a search for lower electronic states, 2 runs (76 to 77 atoms): 89 to 124 s each on 16 vCPUs (AMD EPYC).", "optB88-vdW single point on a slab in our DFT code, with a search for lower electronic states, 2 runs (76 to 77 atoms): 40 to 55 s each on 16 vCPUs (AMD EPYC).", "RPBE single point on a slab in our DFT code, with a search for lower electronic states, 2 runs (76 to 77 atoms): 25 to 39 s each on 16 vCPUs (AMD EPYC).", "rev-vdW-DF2 force constants of an adsorbate by finite differences in our DFT code (77 atoms): 121 s on 16 vCPUs (Intel Xeon)."]}